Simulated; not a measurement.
{"formula": "SrV6O11", "space_group": "P6_3/mmc", "property": "surface energy and work function", "of": {"face": "(0 0 0 1)", "terminations": ["SrVO3, with V at 1.34 Å beneath it as cut", "V, with 4 O at 0.85 Å beneath it as cut"]}, "method": {"name": "r²SCAN on a slab", "program": "dft", "known_error": "In our r²SCAN tests on four faces of Fe and Ni, work functions were 0.25 to 1.0 eV too low, and Fe's mean surface energy matched measurement; other magnets' are untested."}, "notes": ["Those differ slightly, which adds to the error of any difference between the runs, and can by itself fail a check.", "The slab was started in the crystal's magnetic order, and no other was tried at the face.", "The surface stress is rough: in our test on one face of a metal, it went from 0.8 to 1.9 N/m with the mesh and the thickness.", "The moments are sizes, for each element's outermost atoms, however deep those lie. Each is within a sphere whose radius is about 0.4 of its atom's shortest bond, so a change in that bond at the face changes the value by that alone.", "The cut breaks 13.8 V–O (2.02 to 2.14 Å) and 10.4 Sr–O (2.73 Å) bonds per nm², for the two new faces together.", "The slab's two sides differ, so its energy and stress are their means, and any pair of numbers is in the order of the terminations.", "The slab's atoms weren't shaken in DFT, so any distortion that orders the orbitals at the face may have been missed. In our tests with a U on six faces whose ions have a choice of orbitals, shaking lowered two surface energies, by 12 and 23%.", "The slab is bare and stoichiometric. A learned potential (PET-OMat) chose its cut and starting positions, from which r²SCAN relaxed it, with its middle held. A reconstruction may have been missed, and no other thickness was tried.", "The remaining notes are on the crystal's structure and ground state.", "Without a U, r²SCAN can turn an insulating oxide or halide with moments into a metal.", "r²SCAN can give a metal moments that are too large, or that the real one lacks, and can choose the wrong order."], "caution": "Some of these results are doubtful; see the notes after them.", "values": {"mean_surface_energy_J_per_m2": 0.94, "work_function_eV": [3.15, 3.94], "mean_tensile_surface_stress_averaged_over_directions_N_per_m": 0.2, "outer_atoms_move_out_from_slab_middle_A": [{"Sr": -0.18, "V": -0.32, "O": 0.14}, {"V": -0.31}], "moment_within_spheres_of_topmost_atoms_μB": [{"V": 0.37}, {"V": 1.17}], "their_moment_within_spheres_in_the_crystal_μB": [{"V": 1.32}, {"V": 1.34}]}, "structure": {"cell": {"a": 5.785, "c": 13.054}, "sites": [["Sr", "2c", "1/3", "2/3", 0.25], ["V", "2d", "1/3", "2/3", 0.75], ["V", "4e", 0, 0, 0.1474], ["V", "6g", 0.5, 0, 0], ["O", "4f", "1/3", "2/3", 0.5864], ["O", "6h", 0.8495, 0.699, 0.25], ["O", "12k", 0.1721, 0.3442, 0.0811]], "relaxed_in": "r²SCAN", "starting_structure": "a calculated one from the Materials Project", "slab": {"atoms": 36, "thickness_A": 13.1, "surface_cell": {"a": 5.78, "b": 5.78, "gamma": 120.0}}}, "ground_state": {"method": "r²SCAN", "program": "dft", "energy_above_hull_meV_per_atom": 0, "magnetic_order": "ferromagnetic"}, "notes_on_the_results": {"notes": ["In r²SCAN+U (U = 1 eV on V) the crystal is a metal. Here it's relaxed and cut without the U, which our slabs keep only for closed shells, or for magnets with a clear gap. The slab's d or f electrons may still have settled in other orbitals than the crystal's, which isn't checked directly.", "The remaining notes are on the crystal's structure and ground state.", "Learned potentials relaxed some other structures of this formula and put them higher, and DFT didn't calculate them, so one may still be lower.", "The V ions lie on a symmetry axis and, by a rough count from the net moment, may have their d level partly filled, and no run started from a Jahn–Teller distortion that alternates from ion to ion. So r²SCAN could have missed a gap that needs such a distortion, or an order of the orbitals or charges."]}, "run_times": {"this_property": ["The learned potential PET-OMat, first guess at the structure, which DFT may not use (36 atoms): 9 s on 4 vCPUs (Intel Xeon).", "The learned potential PET-OMat, screening and relaxations of candidate slabs, 6 runs: from 8 s (at most 96 atoms) to 7.3 min (at most 163 atoms, 7 faces) on 16 vCPUs (Intel Xeon), summing to 15 min.", "r²SCAN relaxation in a fixed cell, 3 runs (spin-polarised, cell with vacuum): from 86 s (36 atoms, 49 k-points, 8 steps) to 8.2 min (108 atoms, 21 k-points, 8 steps) on 16 vCPUs (AMD EPYC), summing to 17 min.", "r²SCAN single point, 6 runs (spin-polarised): from 36 s (36 atoms, 500 k-points) to 8.6 min (108 atoms, 50 k-points, cell with vacuum) on 16 vCPUs (AMD EPYC), summing to 26 min.", "r²SCAN single point, 2 runs (108 atoms, 40 k-points, spin-polarised, cell with vacuum): 7.5 to 11 min each on 32 vCPUs (AMD EPYC).", "r²SCAN relaxation in a fixed cell, unfinished (108 atoms, 21 k-points, spin-polarised, cell with vacuum): 10 h on 16 vCPUs (AMD EPYC).", "r²SCAN relaxation in a fixed cell, 2 runs (108 atoms, 21 k-points, spin-polarised, cell with vacuum): 7.3 h (13 steps) and 9.2 h (18 steps) on 16 vCPUs (AMD EPYC).", "Together these used 450 vCPU-hours.", "These runs were for 6 cuts of its faces together."]}}